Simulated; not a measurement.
{"step": "cyclo[CH2CH2CH2CH2CH]* → cyclo[CH2CH2CH2CHCH]* + H*", "face": "hexagonal MoSi₂(10-11)", "about": "Part of a network of reactions for the thermal atomic layer deposition of MoSi2 on itself. The slab was cut from the crystal at rev-vdW-DF2's lattice (a = 4.612, c = 6.600 Å), and is 6.8 Å thick, with its lowest 45% of atoms held and Si outermost. In rev-vdW-DF2 it had the lowest surface energy, by only 0.7%, of 24 endings of 6 low-index faces that aren't polar, each in its smallest cell, at chemical potentials midway between those of the film's equilibria with its two neighbouring solids. In rev-vdW-DF2's tests of this slab with Cl, CO and an adatom, a finer k-mesh than the energies' moved an energy of adsorption by up to 0.02 eV (1.5%), a wider cell (where the site was the same) by 0.02 eV (1.3%), and more held layers by 0.03 eV (2.0%), where the percentages are of those energies' mean size. The solid MoSi2 of a cycle's reactions is the usual form, against which this one's static energy is +0.028 eV an atom in rev-vdW-DF2. The film is taken to be this form of the crystal, though it may grow in another, or be amorphous.", "method": "Plane-wave PAW DFT in our DFT code. rev-vdW-DF2 made the structures and vibrations, from starts that learned potentials proposed, and r²SCAN+rVV10, optB88-vdW and RPBE are single points on those structures. optB88-vdW is close kin to rev-vdW-DF2, so their agreement shows little, and RPBE has no dispersion, so it binds large fragments too weakly. A star marks what is adsorbed. Each fragment is alone in its cell on a clean face, where a film that grows is crowded and rough. Energies are electronic, with no zero-point energy unless they say so. The slab is Mo18Si42, with its lowest 27 atoms held, in a cell of 1.07 nm² by 25 Å, with a dipole correction. Its k-mesh is 2×2 shifted for structures and 3×3 for energies, which are extrapolated from a Gaussian smearing of 0.2 eV. Each energy had a search for lower electronic states. rev-vdW-DF2's also tested for a magnet, and the other methods have spin only where it found one. Wavenumbers are with the slab held still, so by the reduced mass the stretch of a bond to one of its atoms is too low, by up to about half where that atom is much the lighter. Reactants and products are each at their lowest found, and apart, from runs that aren't among those timed here. Atoms count as bonded within 1.22 times the sum of their covalent radii plus 0.1 Å, and hollows of different stacking aren't told apart.", "search": "The learned potential PET-MAD began 18 scans and 40 guesses with the bonds half made, and refined the lowest, which it also tried at 24 other places. Another learned potential climbed from 32 copies of the lowest tops. DFT tried 3 of the lowest paths, and a lower one may exist. Moves between sites and conformers are taken to be faster than the step. One calculator jumped between all these structures, which is the likely cause of any warning on its trajectory's energy.", "known_errors": ["Against 15 barriers of small molecules on Ru, Rh, Ir and NiAl, derived from measurements (three are those of functionals that match molecular beams, one of them RPBE), the mean absolute error was 0.41 eV (46% of the mean size) in rev-vdW-DF2, 0.50 (55%) in r²SCAN+rVV10, 0.35 (39%) in optB88-vdW and 0.16 (18%) in RPBE. On average rev-vdW-DF2 put the 7 from the gas 0.56 eV (77%) too low, the 5 splittings on the surface 0.29 eV (31%) too low and the 3 recombinations 0.28 eV (22%) too high. In rev-vdW-DF2, 29 differences between them of over 0.2 eV (0.87 on average) were 58% off, and 86% had the right sign. So rev-vdW-DF2 missed our pass mark (0.2 eV and 25%, with differences under 50% off and 85% right in sign). RPBE met it. Trends between faces are barely tested. No measured case had a halogen, a precursor or a large ligand, or was on Mo or a silicide.", "A random 162 steps were searched again on PET-MAD alone, about three times as hard and from another seed. In rev-vdW-DF2 its top was over 0.1 eV lower (about 14% of a typical barrier) in 24, and that much higher in 11. Only 10 of the lower ones were converged saddles that lead to the products, and those were at most 0.5 eV lower.", "As a test of the program alone, VASP made r²SCAN+rVV10 single points on the same structures for 1099 steps of smaller fragments without spin. Its barriers differed from our DFT code's by a mean 0.004 eV (0.6% of their mean size), and by at most 0.03."], "outcome": "The top is a saddle that was converged on DFT's forces, with a negative curvature along its mode. DFT relaxations from its two sides gave the structures before and after it. Those could stop at 0.05 eV/Å, so either may be a shelf and no true minimum.", "top_above_the_reactants_eV": {"rev-vdW-DF2": 1.33, "r²SCAN+rVV10": 1.4, "optB88-vdW": 1.42, "RPBE": 1.62, "range": "0.29 eV, 20% of their mean size (0.09 eV without RPBE)"}, "reaction_energy_eV": {"rev-vdW-DF2": -0.23, "r²SCAN+rVV10": -0.34, "optB88-vdW": -0.19, "RPBE": -0.11, "range": "0.23 eV, 106% of their mean size (0.15 eV without RPBE)", "signs": "agree"}, "rates": {"about": "By transition-state theory, at kT/h over the highest in free energy of the top and the two sides, with no tunnelling, diffusion or count of equivalent paths. Where two fragments meet, a constant is per site, and is to be multiplied by both coverages. The adsorbate's atoms vibrate harmonically on a rigid slab, with imaginary modes and those under 50 cm⁻¹ raised to that, which understates the entropy of what is loosely bound.", "°C": [200, 300, 400], "forward": {"rev-vdW-DF2_zero_point_change_to_the_top_eV": -0.19, "rev-vdW-DF2_prefactor_over_the_top_at_300_°C_per_s": "1.4e+12", "log10_rate_constant_per_s": {"rev-vdW-DF2": [-0.1, 2.1, 3.6], "r²SCAN+rVV10": [-0.8, 1.5, 3.1], "optB88-vdW": [-1.0, 1.4, 3.0], "RPBE": [-3.1, -0.4, 1.5], "range": [3.0, 2.5, 2.1], "range_without_RPBE": [0.9, 0.7, 0.6]}}, "backward": {"rev-vdW-DF2_zero_point_change_to_the_top_eV": -0.07, "rev-vdW-DF2_prefactor_over_the_top_at_300_°C_per_s": "1.1e+13", "log10_rate_constant_per_s": {"rev-vdW-DF2": [-3.0, -0.2, 1.9], "r²SCAN+rVV10": [-4.9, -1.7, 0.5], "optB88-vdW": [-3.5, -0.5, 1.5], "RPBE": [-4.8, -1.6, 0.6], "range": [1.9, 1.5, 1.4], "range_without_RPBE": [1.9, 1.5, 1.4]}}}, "in_rev-vdW-DF2": {"apart": {"cyclo[CH2CH2CH2CH2CH]*": "C to 1 Si", "cyclo[CH2CH2CH2CHCH]*": "C to 1 Si (×2)", "H*": "H to 1 Mo and 1 Si"}, "along_the_path": {"before": {"eV_against_the_top_on_the_structures_mesh": -1.13, "parting_C3–H4_Å": 1.1, "bonded": "C to 1 Si"}, "top": {"eV_against_the_top_on_the_structures_mesh": 0.0, "parting_C3–H4_Å": 1.68, "bonded": "C to 1 Si; C to 1 Mo; H to 1 Mo and 1 Si"}, "after": {"eV_against_the_top_on_the_structures_mesh": -0.14, "parting_C3–H4_Å": 2.19, "bonded": "C to 1 Si; C to 1 Mo; H to 1 Mo and 1 Si"}}, "at_the_top": {"bonds_to_the_slab_Å": {"C1–Si(s)": [1.92], "C3–Mo(s)": [2.68], "H4–Si(s)": [1.8], "H4–Mo(s)": [1.87]}, "own_bonds_Å": {"C1–C3": 1.54, "C3–C6": 1.55, "C6–C9": 1.54, "C1–C12": 1.53, "C9–C12": 1.54}, "bader_charge_e": -0.97, "bader_charges_e": {"C1": -0.6, "C3": -0.17, "C6": 0.03, "C9": 0.03, "C12": 0.04}, "work_function_eV": {"clean": 5.07, "with_it": 4.45}, "d_band_centre_of_the_bonded_atoms_when_clean_eV": -0.1, "largest_move_of_a_slab_atom_Å": 0.27, "wavenumbers_cm-1": "714i 65 92 114 161 222 284 326 505 583 634 674 783 821 844 889 926 976 1003 1021 1041 1055 1140 1154 1193 1214 1248 1268 1286 1296 1408 1426 1438 1466 2907 2913 2919 2925 2955 2956 2991 2996", "structure_Å": "C1 0.00 0.00 1.39; H2 0.31 1.06 1.44; C3 -1.53 -0.13 1.45; H4 -2.82 -0.52 0.45; H5 -2.03 0.75 1.87; C6 -1.83 -1.41 2.25; H7 -2.36 -2.18 1.67; H8 -2.49 -1.15 3.09; C9 -0.47 -1.96 2.74; H10 -0.18 -2.83 2.13; H11 -0.52 -2.32 3.78; C12 0.54 -0.82 2.56; H13 1.57 -1.19 2.39; H14 0.56 -0.19 3.46; Si(s) 0.29 -0.48 -0.45; Mo(s) -2.19 0.27 -1.12; Si(s) -4.47 -1.11 0.00"}}, "run_times": ["a search for a fragment's poses with the learned potential PET-MAD (74 atoms): 914 s on 16 vCPUs (Intel Xeon).", "a search for a step's saddles with the learned potential PET-MAD (74 atoms): 702 s on 16 vCPUs (Intel Xeon).", "rev-vdW-DF2 search for a saddle and its ends in our DFT code, with the learned potential PET-MAD choosing the steps (74 atoms): 861 s on 16 vCPUs (AMD EPYC).", "rev-vdW-DF2 relaxation of a slab in our DFT code (60 atoms): 35 s on 16 vCPUs (Intel Xeon).", "rev-vdW-DF2 single point on a slab in our DFT code, with a search for lower electronic states, 3 runs (60 to 74 atoms): 21 to 216 s each on 16 vCPUs (AMD EPYC, Intel Xeon).", "r²SCAN+rVV10 single point on a slab in our DFT code, with a search for lower electronic states, 2 runs (60 to 74 atoms): 74 to 94 s each on 16 vCPUs (AMD EPYC, Intel Xeon).", "optB88-vdW single point on a slab in our DFT code, with a search for lower electronic states, 2 runs (60 to 74 atoms): 38 to 47 s each on 16 vCPUs (AMD EPYC, Intel Xeon).", "RPBE single point on a slab in our DFT code, with a search for lower electronic states, 2 runs (60 to 74 atoms): 26 to 33 s each on 16 vCPUs (AMD EPYC, Intel Xeon).", "searches for saddles and their ends with a learned potential, and not DFT (74 atoms): 31 s on one shared H100.", "rev-vdW-DF2 force constants of an adsorbate by finite differences in our DFT code, 3 runs (74 atoms): 204 to 449 s each on 16 vCPUs (AMD EPYC, Intel Xeon)."]}